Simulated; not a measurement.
{"material": "amorphous Si₈₅Ge₁₅ oxide", "family": "silicate glasses and oxynitrides", "design": {"base": "Si", "second": "Ge", "second_percent": 15, "third": null, "third_percent": 0, "fourth": null, "fourth_percent": 0, "nitrogen": 0}, "nominal_atomic_percent": {"Ge": 5.0, "O": 66.67, "Si": 28.33}, "method": "One cell of this glass, which learned potentials quenched from the melt and DFT then relaxed. One cell's values scatter about the glass's. Springs kept the hot anions from pairing. So fast a quench leaves more disorder than a real glass has, and the composition may really crystallise or unmix. VASP then calculated the cells in r²SCAN+rVV10 at one k-point, without spin. A learned potential proposes how the ions follow a strain or a field, and directions in which it slides are pinned. That can leave one cell's modulus a fifth too high. The moduli are Voigt's averages, an upper bound. Neighbours are counted within 1.32 times the cation's usual distance to its three nearest anions, and their means are over the cations. The mean bond length averages each kind of bond's median. The formation energy is from the elements' crystals and molecules, with no correction. The electrons' responses are plain r²SCAN's. The spectrum is of independent electrons on a finer mesh, with the empty bands raised by HSE06's shift. Tauc's line is fitted where α is 30,000 to 100,000 per cm, and no gap is given where it ends well below the cells' lowest transitions. The index is at 633 nm, from ε∞ in a finite field, with that spectrum's dispersion.", "check_against_measurements": {"summary": "Against measurements on dense films and bulk glasses of oxides and oxynitrides, this method's mean error, and its root-mean-square error in a change, were: density 1% low and 5% (45 cases); Young's modulus 18% low and 21% (29 cases); index 1% high and 3% (34 cases); dielectric constant κ 3% low and 37% (76 cases); Tauc gap 13% low and 23% (31 cases, and 1 with no value). Over amorphous materials of all sorts, they were 1% high and 2% for 50 bond lengths, and 1% high and 13% for 53 coordination numbers. No formation energy or thermal conductivity was compared.", "properties": {"density": {"bar": "met", "least_change_taken_as_resolved": "12%"}, "Young's modulus": {"bar": "missed, with an error in a change of 21% (23% among films), against a bar of 11% and 64% for predicting no change", "least_change_taken_as_resolved": "26%"}, "refractive index": {"bar": "missed, with an error in a change of 4.1% among films, against a bar of 3.5% and 19% for predicting no change", "least_change_taken_as_resolved": "7%"}, "dielectric constant κ": {"bar": "missed, with an error in a change of 37% (45% among films), against a bar of 15% and 90% for predicting no change", "least_change_taken_as_resolved": "57%"}, "Tauc gap": {"bar": "missed, with an error in a change of 23%, against a bar of 9% and 39% for predicting no change", "least_change_taken_as_resolved": "26%"}, "mean bond length": {"bar": "missed, with an error in a change of 2.7% among films, against a bar of 2% and 22% for predicting no change", "least_change_taken_as_resolved": "4%"}, "mean coordination number": {"bar": "missed, with an error in a change of 13% (15% among films), against a bar of 10% and 69% for predicting no change", "least_change_taken_as_resolved": "17%"}}}, "atoms_in_the_cell": {"Ge": 5, "O": 66, "Si": 28}, "density_g_per_cm3": 2.459, "youngs_modulus_gpa": 65.722, "mean_coordination": 4.0, "mean_bond_length_angstrom": 1.638, "formation_energy_ev_per_atom": -2.805, "static_dielectric_constant": 3.967, "refractive_index": 1.486, "tauc_gap_ev": 6.684, "bulk_modulus_gpa": 35.483, "shear_modulus_gpa": 27.584, "electronic_dielectric_constant": 2.184, "hse06_gap_between_levels_at_gamma_ev": 6.784, "failures": [], "structure_from_the_learned_potential": {"cubic_cell_side_angstrom": 11.441, "positions_angstrom": {"Ge": [[7.433, 7.915, 7.15], [8.801, 3.343, 9.135], [6.995, 10.883, 8.09], [0.199, 1.7, 11.257], [4.499, 3.674, 10.022]], "O": [[4.708, 9.192, 10.875], [4.631, 8.502, 1.907], [1.444, 0.233, 2.721], [11.435, 1.318, 9.583], [4.454, 10.404, 8.576], [7.552, 3.293, 7.956], [10.51, 8.312, 1.122], [6.562, 7.068, 5.908], [0.129, 3.397, 0.117], [3.415, 10.173, 3.466], [2.39, 5.048, 4.311], [7.39, 6.967, 8.635], [6.151, 2.031, 2.035], [2.386, 7.014, 6.185], [10.702, 1.041, 7.066], [4.032, 5.331, 10.216], [10.396, 6.056, 5.727], [1.268, 2.852, 3.127], [7.678, 0.383, 0.691], [6.58, 9.419, 7.238], [1.301, 1.285, 5.147], [8.773, 5.414, 3.664], [2.483, 7.012, 8.827], [10.398, 7.541, 3.602], [6.253, 0.918, 7.506], [8.058, 0.512, 3.253], [10.218, 1.056, 0.594], [1.339, 2.391, 7.563], [11.305, 4.993, 3.592], [8.24, 2.925, 0.809], [2.979, 7.382, 0.013], [9.512, 10.97, 5.252], [9.846, 6.092, 8.243], [9.127, 8.131, 6.746], [8.451, 4.823, 9.996], [5.68, 9.039, 4.28], [8.65, 1.819, 9.997], [8.701, 11.076, 7.807], [1.738, 1.008, 0.236], [3.173, 2.568, 10.28], [6.649, 6.862, 3.289], [5.942, 3.067, 6.016], [6.638, 10.716, 9.795], [2.309, 0.05, 9.354], [4.33, 6.807, 4.458], [10.374, 3.355, 8.364], [9.257, 7.287, 10.5], [2.24, 9.308, 7.66], [10.624, 1.191, 3.556], [4.367, 0.335, 10.895], [2.878, 0.24, 6.845], [5.78, 10.879, 2.384], [1.636, 4.965, 1.71], [3.41, 2.642, 6.075], [8.308, 1.655, 6.073], [6.735, 4.652, 1.972], [0.243, 7.717, 7.42], [0.943, 9.113, 2.915], [5.8, 3.394, 11.173], [4.131, 5.071, 6.362], [9.94, 10.108, 2.878], [10.746, 5.754, 0.685], [4.807, 3.426, 8.325], [8.394, 6.657, 1.391], [2.583, 9.818, 1.014], [1.413, 5.466, 10.585]], "Si": [[7.649, 5.853, 2.572], [8.699, 6.302, 9.352], [6.894, 0.574, 2.121], [3.701, 8.697, 0.592], [6.678, 3.287, 1.119], [8.716, 1.513, 0.151], [2.213, 1.639, 6.41], [0.635, 4.89, 0.427], [10.204, 6.019, 4.132], [2.938, 10.686, 8.089], [5.057, 10.535, 10.085], [2.081, 10.211, 2.53], [3.273, 5.967, 5.325], [4.559, 3.566, 6.725], [2.744, 6.31, 10.257], [9.309, 0.451, 6.548], [9.528, 11.432, 3.696], [7.019, 2.221, 6.872], [11.318, 2.05, 8.161], [4.899, 9.674, 3.02], [2.91, 0.985, 10.547], [1.853, 7.745, 7.527], [0.792, 1.394, 3.633], [1.332, 4.468, 3.229], [9.736, 7.003, 0.571], [5.812, 7.435, 4.521], [10.818, 8.777, 2.646], [10.295, 7.022, 7.007]]}}, "structure_relaxed_by_dft": {"cubic_cell_side_angstrom": 11.419, "positions_angstrom": {"Ge": [[7.406, 7.899, 7.138], [8.792, 3.345, 9.13], [6.981, 10.874, 8.079], [0.202, 1.684, 11.245], [4.498, 3.659, 9.988]], "O": [[4.696, 9.168, 10.86], [4.614, 8.48, 1.915], [1.417, 0.227, 2.717], [0.014, 1.308, 9.57], [4.459, 10.392, 8.563], [7.544, 3.318, 7.947], [10.496, 8.308, 1.117], [6.538, 7.045, 5.898], [0.097, 3.383, 0.119], [3.393, 10.15, 3.472], [2.385, 5.038, 4.291], [7.354, 6.953, 8.626], [6.131, 2.031, 2.033], [2.375, 7.007, 6.16], [10.704, 1.028, 7.064], [4.042, 5.321, 10.186], [10.376, 6.032, 5.717], [1.254, 2.848, 3.108], [7.653, 0.372, 0.694], [6.564, 9.411, 7.22], [1.299, 1.289, 5.137], [8.746, 5.386, 3.657], [2.485, 7.0, 8.803], [10.345, 7.529, 3.597], [6.247, 0.939, 7.499], [8.028, 0.508, 3.259], [10.199, 1.032, 0.6], [1.355, 2.403, 7.55], [11.286, 5.0, 3.564], [8.232, 2.908, 0.815], [2.965, 7.354, 0.014], [9.494, 10.941, 5.253], [9.8, 6.064, 8.221], [9.103, 8.114, 6.732], [8.434, 4.819, 10.007], [5.668, 9.03, 4.285], [8.636, 1.81, 9.976], [8.692, 11.056, 7.814], [1.747, 1.008, 0.261], [3.163, 2.56, 10.248], [6.649, 6.868, 3.275], [5.954, 3.083, 5.985], [6.64, 10.698, 9.789], [2.31, 0.028, 9.358], [4.32, 6.797, 4.428], [10.367, 3.352, 8.358], [9.239, 7.297, 10.465], [2.237, 9.292, 7.638], [10.587, 1.201, 3.562], [4.373, 0.337, 10.891], [2.879, 0.25, 6.843], [5.751, 10.859, 2.379], [1.641, 4.951, 1.684], [3.421, 2.64, 6.037], [8.315, 1.662, 6.081], [6.716, 4.649, 1.956], [0.236, 7.692, 7.413], [0.935, 9.082, 2.924], [5.804, 3.375, 11.134], [4.122, 5.072, 6.346], [9.913, 10.095, 2.875], [10.734, 5.756, 0.657], [4.801, 3.405, 8.291], [8.388, 6.642, 1.381], [2.57, 9.795, 1.016], [1.421, 5.422, 10.536]], "Si": [[7.634, 5.842, 2.558], [8.666, 6.293, 9.342], [6.868, 0.571, 2.122], [3.687, 8.668, 0.596], [6.667, 3.279, 1.111], [8.7, 1.493, 0.153], [2.222, 1.647, 6.392], [0.632, 4.873, 0.405], [10.174, 6.001, 4.123], [2.938, 10.664, 8.079], [5.059, 10.513, 10.078], [2.062, 10.188, 2.531], [3.264, 5.961, 5.302], [4.564, 3.567, 6.692], [2.744, 6.289, 10.226], [9.305, 0.446, 6.553], [9.5, 11.414, 3.7], [7.02, 2.24, 6.862], [11.315, 2.048, 8.152], [4.879, 9.657, 3.025], [2.912, 0.978, 10.541], [1.847, 7.73, 7.508], [0.778, 1.397, 3.628], [1.331, 4.462, 3.204], [9.722, 7.003, 0.555], [5.803, 7.423, 4.507], [10.786, 8.762, 2.646], [10.268, 6.999, 6.996]]}}, "run_times": ["melt and quench on the learned potential PET-MAD-S 1.6 (with VASP's single points, to correct its pressure), 6 runs (99 atoms): 6,805 to 8,438 s each on 4 vCPUs (AMD EPYC).", "r²SCAN+rVV10 relaxation in VASP, 6 runs (99 atoms): 420 to 980 s each on 16 vCPUs (AMD EPYC).", "r²SCAN response to a field in VASP, 4 runs (99 atoms): 1,297 to 1,953 s each on 16 vCPUs (AMD EPYC).", "r²SCAN+rVV10 force constants in VASP, 4 runs (99 atoms): 643 to 1,640 s each on 16 vCPUs (AMD EPYC).", "r²SCAN+rVV10 elastic constants in VASP, 6 runs (99 atoms): 1,588 to 2,943 s each on 16 vCPUs (AMD EPYC).", "HSE06 levels in VASP, 4 runs (99 atoms): 151 to 218 s each on 16 vCPUs (AMD EPYC).", "r²SCAN optical spectrum in VASP, 4 runs (99 atoms): 483 to 1,256 s each on 16 vCPUs (AMD EPYC, Intel Xeon).", "r²SCAN response to a field in VASP (again, by damped steps, as the Born charges had missed their sum rule), 3 runs (99 atoms): 1,747 to 2,815 s each on 16 vCPUs (AMD EPYC, Intel Xeon)."]}